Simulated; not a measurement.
{"formula": "CaIn2O4", "space_group": "Pnma", "property": "Bader charges", "method": {"name": "r²SCAN, with Bader's analysis of the density", "program": "our DFT code", "known_error": "In our tests on over 100 crystals, our DFT code's and VASP's mean charges of an element differed by 0.01 e in the median, and by about 0.3 e at most, in perchlorates, where our DFT code's match a calculation with all the electrons."}, "notes": ["A Bader charge is not an oxidation state: in a salt it's usually smaller, and in an alloy it also counts how the atoms share the space.", "Our own script averages the atoms' charges, and gives any maximum of the density on a bond between two like atoms of a non-metal or metalloid to those atoms.", "The remaining notes are on the crystal's structure and ground state.", "The gap in r²SCAN is typically 20 to 30% too narrow, by our tests."], "structure": {"cell": {"a": 9.659, "b": 3.22, "c": 11.322}, "sites": [["Ca", "4c", 0.2446, 0.25, 0.1522], ["In", "4c", 0.0692, 0.25, 0.3867], ["In", "4c", 0.0837, 0.25, 0.8943], ["O", "4c", 0.0874, 0.25, 0.5747], ["O", "4c", 0.2935, 0.25, 0.8226], ["O", "4c", 0.3742, 0.25, 0.5267], ["O", "4c", 0.4738, 0.25, 0.2827]], "relaxed_in": "r²SCAN", "starting_structure": "a calculated one from the Open Quantum Materials Database"}, "values": {"mean_charges_e": {"Ca": 1.59, "In": 1.91, "O": -1.36}, "mean_basin_volumes_Å3": {"Ca": 11.6, "In": 11.6, "O": 13.3}}, "ground_state": {"method": "r²SCAN", "program": "our DFT code", "energy_above_hull_meV_per_atom": 0, "magnetic_order": "none"}, "run_times": {"this_property": ["Our DFT code, r²SCAN single point with Bader charges (28 atoms, 108 k-points): 17 s on 16 vCPUs (AMD EPYC)."]}}